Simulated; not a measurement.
{"formula": "CaNi4Sn2", "space_group": "I4/mcm", "property": "vacancy", "of": {"defect": "Ca vacancy", "charge": 0}, "method": {"name": "r²SCAN supercell, relaxed in a fixed cell", "program": "dft", "known_error": "In 25 pure metals the vacancy's energy was 0.3 eV from the measured one on average and up to 1.1 eV off; no alloy or metallic compound was checked, and of magnetic compounds only two oxides, whose O vacancies were 0.3 and 0.9 eV too high."}, "notes": ["It is in a supercell of 56 atoms that repeats every 10.8 Å.", "In the compound the chemical potential of Ca is at most its element's, and wherever it is lower, the vacancy costs less by as much.", "The values leave out spin–orbit coupling."], "values": {"formation_energy_with_its_atom_put_in_its_element_eV": 2.92, "the_same_with_no_atom_moved_eV": 2.99, "element_as": "fcc Ca (space group Fm-3m)", "change_of_net_moment_muB": 0.0}, "structure": {"cell": {"a": 7.652, "c": 7.774}, "sites": [["Ca", "4a", 0, 0, 0.25], ["Ni", "16l", 0.1388, 0.6388, 0.1645], ["Sn", "8h", 0.341, 0.841, 0]], "relaxed_in": "r²SCAN", "starting_structure": "a calculated one from the Materials Project"}, "ground_state": {"method": "r²SCAN", "program": "dft", "energy_above_hull_meV_per_atom": 0, "magnetic_order": "none"}, "notes_on_the_results": {"notes": ["Relaxing moves the nearest atoms: 8 Ni by under 0.01 Å; 8 Sn by 0.02 Å inwards.", "A learned potential (PET-OMat) gave DFT its first guess, and found no other low minimum by pushing the atoms around this vacancy."]}, "run_times": {"this_property": ["The learned potential PET-OMat, relaxations of a supercell with a vacancy (55 atoms, 1 defect position): 30 s on 16 vCPUs (AMD EPYC).", "r²SCAN relaxation in a fixed cell, 2 runs (16 k-points, 4 steps): 35 s (56 atoms) and 50 s (55 atoms) on 16 vCPUs (Intel Xeon).", "r²SCAN single point, 4 runs: from 57 s (55 atoms, 16 k-points, spin-polarised) to 2.7 min (55 atoms, 200 k-points) on 16 vCPUs, summing to 6.5 min.", "r²SCAN single point, 2 runs: 13 s (14 atoms, 4×4×4 k-mesh) and 71 s (55 atoms, 16 k-points) on 4 vCPUs (Intel Xeon).", "Together these used 2.3 vCPU-hours.", "Its runs, timed or not, include those on the perfect crystal, but not any shared ones behind its element's energy."]}}